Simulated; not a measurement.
{"material": "amorphous Si₀.₉Zr₀.₁O₂ on GaAs", "family": "amorphous insulators on silicon, germanium and other cubic channels", "design": {"channel": "GaAs", "host": "Si", "guest": "Zr", "share": 0.1, "nitrogen": 0}, "what": "one periodic stack of amorphous Si₀.₉Zr₀.₁O₂ and GaAs(001), with two interfaces", "formula": "Ga48Zr5As40O108Si43", "method": "A stack is periodic, with two abrupt interfaces on GaAs(001), and has no native oxide, interlayer, hydrogen or fixed charge. Both of the channel's faces end in Ga. The insulator has just enough extra anions to take the electrons of the faces' cut bonds. The insulator was melted and quenched between the faces by the learned potential PET-MAD, with every mass set to 25 u, under restraints that keep the channel whole, its back bonds free of anions, the anions apart and the film unpolarised. Then r²SCAN relaxed it for up to about eight steps at one k-point, with the channel's inner planes held, and lined up the two sides by the potentials at their atoms. The insulator's edges are medians over 6 cells of the glass alone, which PET-MAD quenched and r²SCAN relaxed. They are from PBE0 with 1/ε∞ of exact exchange, in one snapshot of PET-MAD's zero-point and 300 K vibrations. The channel's edges are HSE06's at r²SCAN's lattice, with the valence edge raised as spin–orbit coupling raises r²SCAN's. The code is our DFT code, but for the channel's lattice and spin–orbit shift and the glass's ε∞, which are VASP's.", "check_against_measurements": {"summary": "This method failed its check, against internal photoemission from one group on 12 channels and photoemission from seven groups on silicon. Between channels, a change in the insulator's conduction edge over the channel's valence edge was 0.68 eV off (root mean square), where 0.5 was allowed and predicting no change gives 0.70. A change of insulator was 0.69 eV off for electrons, against 0.64, and 0.87 for holes, against 0.92. Without silica, both were about twice as far off as predicting no change. Against internal photoemission, the conduction edges of insulators other than silica lay 0.5 eV too low on silicon, on average, and 0.5 eV too high on germanium. Barriers for holes were 0.7 eV too high on average, and Al₂O₃'s and HfO₂'s on silicon 0.9 to 2.3 eV too high. Nine of the alloy channels weren't compared, SiGe among them. The channel's gap, which the barrier for electrons subtracts, is unchecked, as are the density, the permittivity and the bonds.", "properties": {}}, "caveats": ["The potential feels no long-range field, and it sets where the ions near the interface end up, and so the interface's dipole. Melting eight pairs again in r²SCAN moved their mean barriers by up to 0.7 eV, and the standard errors leave that out.", "A stack has a gap if r²SCAN gives it over 0.3 eV at its one k-point. The others are averaged in, and the mean is unsound if they are the majority.", "By our own rule, a cell is partly crystallised if its cations' strongest Bragg peak is over half a perfect crystal's. Glassy ones have 0.15 to 0.4 of it, and some lie between.", "The hybrid's gaps of these glasses can miss those of real films by about 2 eV either way. Silica's is 9.9 eV against a measured 8.9 (Afanas'ev and Stesmans, 2000)."], "this_stack": {"electron_barrier_ev": 5.235, "hole_barrier_ev": 2.925, "r2scan_gap_at_one_k_point_ev": 0.079}, "mean_of_all_stacks": {"electron_barrier_ev": 3.791, "hole_barrier_ev": 4.368, "percent_with_a_gap": 90.0}, "partly_crystallised": false, "strongest_bragg_peak_of_the_cations": 0.192, "mean_atom_of_the_channel_faces": {"bonds_to_insulator_anions": 1.812, "bonds_to_insulator_cations": 0.125, "bonds_along_the_face": 0.0, "share_with_under_four_bonds": 0.25}, "largest_force_left_ev_angstrom": 0.125, "quench_ps": 13.8, "structure_from_learned_potential": {"lattice_angstrom": [[11.336, 0.0, 0.0], [0.0, 11.336, 0.0], [0.0, 0.0, 33.701]], "sites_fractional": [["Ga", 0.9702, 0.9698, 0.4192], ["Ga", 0.2403, 0.2553, 0.4129], ["Ga", 0.929, 0.4615, 0.4344], ["Ga", 0.2588, 0.7652, 0.4257], ["Ga", 0.4981, 0.9697, 0.4279], ["Ga", 0.7456, 0.2562, 0.4045], ["Ga", 0.5495, 0.5302, 0.4202], ["Ga", 0.7526, 0.7625, 0.4106], ["As", 0.1049, 0.3811, 0.3797], ["As", 0.3814, 0.1178, 0.3846], ["As", 0.1254, 0.8719, 0.3796], ["As", 0.3785, 0.6244, 0.3851], ["As", 0.6253, 0.3924, 0.3691], ["As", 0.8808, 0.12, 0.3761], ["As", 0.6137, 0.877, 0.3738], ["As", 0.8831, 0.6173, 0.3821], ["Ga", 0.005, 0.2511, 0.3346], ["Ga", 0.2508, 0.0016, 0.3379], ["Ga", 0.0073, 0.747, 0.3369], ["Ga", 0.2474, 0.4968, 0.3387], ["Ga", 0.4975, 0.2488, 0.3363], ["Ga", 0.748, 0.001, 0.3348], ["Ga", 0.4924, 0.743, 0.3359], ["Ga", 0.7592, 0.5097, 0.3332], ["As", 0.125, 0.125, 0.2943], ["As", 0.375, 0.375, 0.2943], ["As", 0.125, 0.625, 0.2943], ["As", 0.375, 0.875, 0.2943], ["As", 0.625, 0.125, 0.2943], ["As", 0.875, 0.375, 0.2943], ["As", 0.625, 0.625, 0.2943], ["As", 0.875, 0.875, 0.2943], ["Ga", 0.0, 0.0, 0.2523], ["Ga", 0.25, 0.25, 0.2523], ["Ga", 0.0, 0.5, 0.2523], ["Ga", 0.25, 0.75, 0.2523], ["Ga", 0.5, 0.0, 0.2523], ["Ga", 0.75, 0.25, 0.2523], ["Ga", 0.5, 0.5, 0.2523], ["Ga", 0.75, 0.75, 0.2523], ["As", 0.125, 0.375, 0.2102], ["As", 0.375, 0.125, 0.2102], ["As", 0.125, 0.875, 0.2102], ["As", 0.375, 0.625, 0.2102], ["As", 0.625, 0.375, 0.2102], ["As", 0.875, 0.125, 0.2102], ["As", 0.625, 0.875, 0.2102], ["As", 0.875, 0.625, 0.2102], ["Ga", 0.0, 0.25, 0.1682], ["Ga", 0.25, 0.0, 0.1682], ["Ga", 0.0, 0.75, 0.1682], ["Ga", 0.25, 0.5, 0.1682], ["Ga", 0.5, 0.25, 0.1682], ["Ga", 0.75, 0.0, 0.1682], ["Ga", 0.5, 0.75, 0.1682], ["Ga", 0.75, 0.5, 0.1682], ["As", 0.125, 0.125, 0.1261], ["As", 0.375, 0.375, 0.1261], ["As", 0.125, 0.625, 0.1261], ["As", 0.375, 0.875, 0.1261], ["As", 0.625, 0.125, 0.1261], ["As", 0.875, 0.375, 0.1261], ["As", 0.625, 0.625, 0.1261], ["As", 0.875, 0.875, 0.1261], ["Ga", 0.9996, 0.9954, 0.0852], ["Ga", 0.2482, 0.2564, 0.0831], ["Ga", 0.9965, 0.5036, 0.0811], ["Ga", 0.2604, 0.7435, 0.0821], ["Ga", 0.4992, 0.998, 0.0843], ["Ga", 0.7624, 0.2448, 0.0829], ["Ga", 0.4973, 0.5001, 0.0824], ["Ga", 0.7495, 0.7594, 0.0836], ["As", 0.1201, 0.3739, 0.0367], ["As", 0.3877, 0.1406, 0.0448], ["As", 0.1335, 0.8772, 0.0453], ["As", 0.3852, 0.6264, 0.0336], ["As", 0.6464, 0.3901, 0.0472], ["As", 0.8819, 0.1093, 0.0399], ["As", 0.6186, 0.8733, 0.0419], ["As", 0.8852, 0.6495, 0.0411], ["Ga", 0.0288, 0.2077, 0.9957], ["Ga", 0.2542, 0.0165, 0.0093], ["Ga", 0.022, 0.7639, 0.996], ["Ga", 0.2313, 0.5196, 0.9949], ["Ga", 0.5359, 0.2612, 0.0056], ["Ga", 0.7108, 0.0279, 0.9993], ["Ga", 0.5709, 0.7083, 0.9919], ["Ga", 0.7302, 0.5474, 0.0032], ["O", 0.907, 0.2454, 0.9637], ["Si", 0.5408, 0.2216, 0.5371], ["O", 0.6254, 0.4652, 0.6641], ["O", 0.1787, 0.6468, 0.7741], ["Si", 0.0977, 0.3565, 0.7067], ["Si", 0.9476, 0.131, 0.7272], ["O", 0.7936, 0.3677, 0.4486], ["O", 0.5703, 0.8992, 0.5979], ["O", 0.9664, 0.8717, 0.9606], ["O", 0.0239, 0.8094, 0.5963], ["O", 0.3707, 0.5388, 0.7685], ["Si", 0.59, 0.0674, 0.8178], ["O", 0.6198, 0.9847, 0.4624], ["O", 0.3679, 0.0209, 0.5889], ["O", 0.0395, 0.4054, 0.9383], ["Si", 0.7428, 0.9385, 0.4795], ["O", 0.7145, 0.9295, 0.9575], ["Si", 0.4549, 0.113, 0.8967], ["Si", 0.6557, 0.3326, 0.4696], ["Si", 0.8345, 0.3094, 0.8647], ["O", 0.4461, 0.1905, 0.5007], ["Si", 0.6795, 0.7319, 0.856], ["O", 0.5122, 0.9667, 0.7964], ["O", 0.5377, 0.7439, 0.8493], ["Si", 0.3921, 0.0113, 0.6946], ["O", 0.3862, 0.9212, 0.7303], ["Si", 0.1537, 0.4284, 0.9116], ["O", 0.8605, 0.6576, 0.5688], ["O", 0.0653, 0.7768, 0.9013], ["O", 0.8181, 0.1713, 0.8738], ["Si", 0.8982, 0.3773, 0.9461], ["Si", 0.0787, 0.5435, 0.7764], ["O", 0.4172, 0.317, 0.7652], ["O", 0.3852, 0.8599, 0.4549], ["O", 0.4548, 0.2498, 0.9149], ["O", 0.8317, 0.8924, 0.4411], ["Si", 0.0988, 0.3291, 0.8343], ["Si", 0.5801, 0.3868, 0.7009], ["O", 0.3926, 0.7656, 0.781], ["O", 0.1288, 0.2052, 0.815], ["O", 0.2967, 0.7227, 0.9156], ["O", 0.145, 0.5618, 0.8963], ["O", 0.5647, 0.4409, 0.4641], ["O", 0.5295, 0.9994, 0.9144], ["Si", 0.9999, 0.9002, 0.9145], ["O", 0.7816, 0.7557, 0.8229], ["O", 0.598, 0.8236, 0.7421], ["O", 0.3922, 0.1414, 0.7134], ["O", 0.5344, 0.7756, 0.9433], ["Si", 0.3141, 0.6521, 0.7904], ["O", 0.0173, 0.1412, 0.5193], ["Si", 0.0618, 0.4445, 0.6194], ["O", 0.1136, 0.4169, 0.6623], ["O", 0.5416, 0.4652, 0.8161], ["O", 0.823, 0.3799, 0.906], ["O", 0.4997, 0.7442, 0.6505], ["O", 0.8438, 0.4771, 0.9737], ["O", 0.4538, 0.4887, 0.9057], ["Si", 0.8756, 0.3522, 0.5709], ["Si", 0.365, 0.2773, 0.7221], ["O", 0.741, 0.5588, 0.7884], ["O", 0.0496, 0.4386, 0.4653], ["O", 0.8122, 0.0348, 0.5061], ["Si", 0.2161, 0.0419, 0.9338], ["Zr", 0.3276, 0.3473, 0.5963], ["O", 0.6318, 0.2204, 0.4405], ["Si", 0.9982, 0.6791, 0.5789], ["O", 0.6877, 0.5865, 0.8637], ["O", 0.4631, 0.9185, 0.5281], ["O", 0.1323, 0.6537, 0.9682], ["O", 0.4642, 0.3804, 0.9777], ["O", 0.6216, 0.1491, 0.9832], ["O", 0.2683, 0.4153, 0.9432], ["O", 0.0553, 0.0878, 0.7552], ["O", 0.6513, 0.2854, 0.5145], ["O", 0.4788, 0.3062, 0.5684], ["O", 0.2435, 0.0747, 0.5012], ["Si", 0.1057, 0.0362, 0.5026], ["Si", 0.4935, 0.9836, 0.5703], ["Si", 0.4787, 0.8672, 0.7628], ["O", 0.7026, 0.8555, 0.6622], ["Si", 0.8912, 0.1017, 0.5409], ["O", 0.2933, 0.7596, 0.5215], ["O", 0.5081, 0.7076, 0.499], ["O", 0.0689, 0.0109, 0.4578], ["O", 0.1404, 0.0178, 0.6031], ["Si", 0.1877, 0.6692, 0.5084], ["O", 0.8936, 0.0162, 0.7053], ["O", 0.7127, 0.0084, 0.8359], ["O", 0.0926, 0.9268, 0.5328], ["O", 0.1607, 0.97, 0.8159], ["O", 0.9623, 0.3358, 0.8466], ["O", 0.3128, 0.0887, 0.9025], ["O", 0.6535, 0.2719, 0.714], ["Si", 0.4754, 0.4466, 0.7738], ["Zr", 0.5325, 0.5818, 0.6334], ["O", 0.1643, 0.1306, 0.9726], ["O", 0.3201, 0.6288, 0.838], ["O", 0.2334, 0.5348, 0.5113], ["O", 0.1767, 0.3401, 0.8756], ["O", 0.0346, 0.5838, 0.6121], ["O", 0.2277, 0.3095, 0.7184], ["O", 0.7628, 0.4386, 0.5724], ["O", 0.2478, 0.2807, 0.4657], ["Si", 0.8298, 0.6732, 0.7852], ["O", 0.6971, 0.8216, 0.8927], ["Si", 0.4115, 0.8131, 0.5026], ["O", 0.6558, 0.661, 0.4427], ["O", 0.2782, 0.2029, 0.6241], ["O", 0.7094, 0.5864, 0.5155], ["Si", 0.6474, 0.6905, 0.4916], ["O", 0.258, 0.28, 0.5385], ["O", 0.6291, 0.1763, 0.7888], ["O", 0.0594, 0.466, 0.7355], ["O", 0.6699, 0.0436, 0.7294], ["O", 0.9594, 0.6103, 0.7901], ["O", 0.9417, 0.0582, 0.8207], ["O", 0.6336, 0.6222, 0.5878], ["O", 0.7203, 0.8112, 0.5004], ["O", 0.5039, 0.9816, 0.6658], ["O", 0.2793, 0.9451, 0.9619], ["O", 0.4433, 0.3492, 0.6887], ["Si", 0.0765, 0.0735, 0.8026], ["O", 0.8309, 0.7551, 0.7466], ["Si", 0.0469, 0.9392, 0.5793], ["Si", 0.6799, 0.4941, 0.826], ["O", 0.894, 0.9475, 0.8866], ["O", 0.0073, 0.2458, 0.7029], ["Si", 0.6977, 0.1723, 0.7459], ["O", 0.9622, 0.3999, 0.5367], ["O", 0.9214, 0.008, 0.5752], ["O", 0.0724, 0.6713, 0.5372], ["Si", 0.6163, 0.8873, 0.9265], ["Si", 0.5702, 0.8686, 0.6461], ["O", 0.3919, 0.4978, 0.6156], ["Si", 0.8425, 0.0421, 0.854], ["Zr", 0.4248, 0.6511, 0.8822], ["O", 0.2803, 0.0015, 0.6639], ["O", 0.5704, 0.4726, 0.739], ["Zr", 0.7541, 0.8939, 0.7176], ["O", 0.1585, 0.4147, 0.5844], ["O", 0.8349, 0.2179, 0.5601], ["O", 0.5743, 0.0966, 0.5571], ["Zr", 0.1262, 0.3988, 0.5172], ["O", 0.1593, 0.7072, 0.4627], ["O", 0.5063, 0.1254, 0.8523], ["O", 0.8384, 0.1934, 0.7518], ["Si", 0.4187, 0.3781, 0.9327], ["Si", 0.2667, 0.061, 0.6211], ["O", 0.1251, 0.4447, 0.8081], ["Si", 0.3058, 0.2026, 0.5019], ["O", 0.9459, 0.3618, 0.6125], ["Si", 0.7438, 0.577, 0.563], ["Si", 0.1609, 0.6863, 0.9193], ["O", 0.7381, 0.3681, 0.836], ["O", 0.0985, 0.0046, 0.911]]}, "structure_after_r2scan": {"lattice_angstrom": [[11.336, 0.0, 0.0], [0.0, 11.336, 0.0], [0.0, 0.0, 33.701]], "sites_fractional": [["Ga", 0.9602, 0.968, 0.4192], ["Ga", 0.2338, 0.2588, 0.413], ["Ga", 0.8994, 0.4701, 0.4432], ["Ga", 0.2461, 0.765, 0.4265], ["Ga", 0.4872, 0.9678, 0.4286], ["Ga", 0.7355, 0.2556, 0.4074], ["Ga", 0.5376, 0.5289, 0.42], ["Ga", 0.7428, 0.7598, 0.4102], ["As", 0.1056, 0.3912, 0.3803], ["As", 0.3751, 0.1176, 0.3855], ["As", 0.1178, 0.8721, 0.3794], ["As", 0.3714, 0.6271, 0.3849], ["As", 0.6217, 0.3927, 0.3695], ["As", 0.8756, 0.1246, 0.3779], ["As", 0.6074, 0.8788, 0.374], ["As", 0.8779, 0.6159, 0.3846], ["Ga", 0.0074, 0.2546, 0.3361], ["Ga", 0.2476, 0.0002, 0.3381], ["Ga", 0.002, 0.7434, 0.3372], ["Ga", 0.2475, 0.4953, 0.3384], ["Ga", 0.495, 0.247, 0.3368], ["Ga", 0.747, 0.0011, 0.3356], ["Ga", 0.4904, 0.7418, 0.336], ["Ga", 0.7588, 0.5093, 0.334], ["As", 0.125, 0.125, 0.2943], ["As", 0.375, 0.375, 0.2943], ["As", 0.125, 0.625, 0.2943], ["As", 0.375, 0.875, 0.2943], ["As", 0.625, 0.125, 0.2943], ["As", 0.875, 0.375, 0.2943], ["As", 0.625, 0.625, 0.2943], ["As", 0.875, 0.875, 0.2943], ["Ga", 0.0, 0.0, 0.2523], ["Ga", 0.25, 0.25, 0.2523], ["Ga", 0.0, 0.5, 0.2523], ["Ga", 0.25, 0.75, 0.2523], ["Ga", 0.5, 0.0, 0.2523], ["Ga", 0.75, 0.25, 0.2523], ["Ga", 0.5, 0.5, 0.2523], ["Ga", 0.75, 0.75, 0.2523], ["As", 0.125, 0.375, 0.2102], ["As", 0.375, 0.125, 0.2102], ["As", 0.125, 0.875, 0.2102], ["As", 0.375, 0.625, 0.2102], ["As", 0.625, 0.375, 0.2102], ["As", 0.875, 0.125, 0.2102], ["As", 0.625, 0.875, 0.2102], ["As", 0.875, 0.625, 0.2102], ["Ga", 0.0, 0.25, 0.1682], ["Ga", 0.25, 0.0, 0.1682], ["Ga", 0.0, 0.75, 0.1682], ["Ga", 0.25, 0.5, 0.1682], ["Ga", 0.5, 0.25, 0.1682], ["Ga", 0.75, 0.0, 0.1682], ["Ga", 0.5, 0.75, 0.1682], ["Ga", 0.75, 0.5, 0.1682], ["As", 0.125, 0.125, 0.1261], ["As", 0.375, 0.375, 0.1261], ["As", 0.125, 0.625, 0.1261], ["As", 0.375, 0.875, 0.1261], ["As", 0.625, 0.125, 0.1261], ["As", 0.875, 0.375, 0.1261], ["As", 0.625, 0.625, 0.1261], ["As", 0.875, 0.875, 0.1261], ["Ga", 0.9959, 0.9978, 0.0845], ["Ga", 0.2485, 0.2558, 0.0823], ["Ga", 0.001, 0.4998, 0.0815], ["Ga", 0.2531, 0.7463, 0.0832], ["Ga", 0.4985, 0.0016, 0.0859], ["Ga", 0.7599, 0.2435, 0.0841], ["Ga", 0.4931, 0.5067, 0.0845], ["Ga", 0.7503, 0.7547, 0.0837], ["As", 0.1213, 0.3711, 0.0351], ["As", 0.3852, 0.1336, 0.0436], ["As", 0.1241, 0.8719, 0.0443], ["As", 0.3708, 0.6236, 0.035], ["As", 0.6245, 0.3779, 0.0499], ["As", 0.8794, 0.1151, 0.039], ["As", 0.6285, 0.8888, 0.044], ["As", 0.8891, 0.6463, 0.0393], ["Ga", 0.0366, 0.1986, 0.9952], ["Ga", 0.2513, 0.0061, 0.0092], ["Ga", 0.0294, 0.7569, 0.991], ["Ga", 0.2258, 0.5133, 0.9899], ["Ga", 0.5214, 0.256, 0.0024], ["Ga", 0.7163, 0.0384, 0.9954], ["Ga", 0.4995, 0.7701, 0.0039], ["Ga", 0.7669, 0.4918, 0.0163], ["O", 0.9423, 0.2111, 0.9525], ["Si", 0.522, 0.2162, 0.5385], ["O", 0.6067, 0.4554, 0.6661], ["O", 0.1593, 0.6187, 0.7674], ["Si", 0.0753, 0.3364, 0.7049], ["Si", 0.9298, 0.111, 0.7271], ["O", 0.7714, 0.3673, 0.4535], ["O", 0.5552, 0.8925, 0.5988], ["O", 0.9528, 0.8508, 0.957], ["O", 0.005, 0.8013, 0.5969], ["O", 0.3709, 0.5405, 0.7587], ["Si", 0.5697, 0.0549, 0.8169], ["O", 0.6077, 0.98, 0.4632], ["O", 0.3543, 0.0162, 0.5899], ["O", 0.0239, 0.4189, 0.9386], ["Si", 0.7313, 0.933, 0.4793], ["O", 0.7127, 0.9368, 0.9551], ["Si", 0.4392, 0.1022, 0.8961], ["Si", 0.6325, 0.3302, 0.4708], ["Si", 0.8096, 0.2948, 0.8662], ["O", 0.428, 0.1846, 0.5021], ["Si", 0.6593, 0.7225, 0.8569], ["O", 0.4876, 0.9566, 0.7964], ["O", 0.5227, 0.7375, 0.8434], ["Si", 0.3766, 0.0035, 0.6947], ["O", 0.3688, 0.9102, 0.7294], ["Si", 0.1357, 0.4254, 0.9094], ["O", 0.8447, 0.649, 0.568], ["O", 0.0744, 0.7776, 0.899], ["O", 0.7964, 0.1556, 0.8742], ["Si", 0.901, 0.3449, 0.9452], ["Si", 0.0567, 0.5199, 0.7743], ["O", 0.3885, 0.3122, 0.7674], ["O", 0.3718, 0.8581, 0.4556], ["O", 0.4357, 0.2339, 0.9178], ["O", 0.8204, 0.8896, 0.441], ["Si", 0.0697, 0.3126, 0.834], ["Si", 0.5657, 0.3682, 0.7013], ["O", 0.3607, 0.7596, 0.781], ["O", 0.0985, 0.1853, 0.8179], ["O", 0.3061, 0.7003, 0.9077], ["O", 0.1356, 0.5567, 0.8924], ["O", 0.5405, 0.4371, 0.4638], ["O", 0.5182, 0.9979, 0.9166], ["Si", 0.9911, 0.8907, 0.9118], ["O", 0.7732, 0.7357, 0.8281], ["O", 0.5761, 0.8055, 0.7446], ["O", 0.3769, 0.132, 0.7154], ["O", 0.5225, 0.7912, 0.953], ["Si", 0.2932, 0.6363, 0.7831], ["O", 0.0032, 0.133, 0.5198], ["Si", 0.0425, 0.4366, 0.6189], ["O", 0.0932, 0.4019, 0.6616], ["O", 0.5122, 0.4667, 0.8172], ["O", 0.8101, 0.3594, 0.9094], ["O", 0.4801, 0.7357, 0.6509], ["O", 0.8449, 0.3988, 0.9847], ["O", 0.4391, 0.4674, 0.9015], ["Si", 0.8584, 0.3458, 0.5694], ["Si", 0.3439, 0.2671, 0.7234], ["O", 0.7239, 0.5429, 0.7935], ["O", 0.0336, 0.4303, 0.4646], ["O", 0.7992, 0.0282, 0.5064], ["Si", 0.2059, 0.0284, 0.934], ["Zr", 0.3077, 0.3407, 0.5969], ["O", 0.6153, 0.2179, 0.4411], ["Si", 0.9819, 0.6709, 0.579], ["O", 0.6504, 0.5767, 0.8671], ["O", 0.4493, 0.9136, 0.529], ["O", 0.142, 0.6509, 0.9642], ["O", 0.4444, 0.3766, 0.977], ["O", 0.6304, 0.1636, 0.9816], ["O", 0.2519, 0.4092, 0.941], ["O", 0.037, 0.0718, 0.756], ["O", 0.6285, 0.2847, 0.5159], ["O", 0.4594, 0.2982, 0.5706], ["O", 0.2286, 0.0657, 0.5041], ["Si", 0.0908, 0.0273, 0.5034], ["Si", 0.4795, 0.9783, 0.5711], ["Si", 0.4558, 0.8552, 0.7631], ["O", 0.6837, 0.8404, 0.6638], ["Si", 0.8766, 0.0952, 0.5411], ["O", 0.2807, 0.754, 0.5221], ["O", 0.4946, 0.705, 0.4983], ["O", 0.0595, 0.0012, 0.4584], ["O", 0.1258, 0.0068, 0.6033], ["Si", 0.1749, 0.6639, 0.5087], ["O", 0.8744, 0.9935, 0.7075], ["O", 0.6876, 0.9914, 0.8372], ["O", 0.074, 0.9169, 0.5331], ["O", 0.1251, 0.9503, 0.8211], ["O", 0.9317, 0.3281, 0.845], ["O", 0.2991, 0.071, 0.9014], ["O", 0.6342, 0.2468, 0.7104], ["Si", 0.4582, 0.4374, 0.7725], ["Zr", 0.5151, 0.5727, 0.6343], ["O", 0.1721, 0.1209, 0.9741], ["O", 0.2978, 0.5949, 0.8296], ["O", 0.2201, 0.5287, 0.5108], ["O", 0.1453, 0.3277, 0.8759], ["O", 0.0153, 0.5764, 0.6131], ["O", 0.2067, 0.2957, 0.718], ["O", 0.7457, 0.4317, 0.5717], ["O", 0.228, 0.2699, 0.4665], ["Si", 0.815, 0.6555, 0.7888], ["O", 0.6691, 0.8053, 0.8958], ["Si", 0.3976, 0.8098, 0.5028], ["O", 0.6452, 0.6571, 0.4425], ["O", 0.2565, 0.1964, 0.6246], ["O", 0.6921, 0.581, 0.5153], ["Si", 0.6336, 0.687, 0.4911], ["O", 0.2401, 0.274, 0.5393], ["O", 0.6128, 0.1632, 0.7881], ["O", 0.0291, 0.4412, 0.7346], ["O", 0.6504, 0.0232, 0.7313], ["O", 0.9434, 0.5905, 0.7914], ["O", 0.909, 0.0447, 0.8174], ["O", 0.6172, 0.6135, 0.5887], ["O", 0.7089, 0.8057, 0.5003], ["O", 0.4895, 0.9736, 0.6667], ["O", 0.2667, 0.9272, 0.9619], ["O", 0.4252, 0.3411, 0.6916], ["Si", 0.0497, 0.0536, 0.8037], ["O", 0.8104, 0.7372, 0.7505], ["Si", 0.0298, 0.9307, 0.5796], ["Si", 0.6528, 0.4827, 0.8294], ["O", 0.8804, 0.9332, 0.8851], ["O", 0.9895, 0.2227, 0.7011], ["Si", 0.68, 0.1545, 0.7447], ["O", 0.9458, 0.3944, 0.5356], ["O", 0.9062, 0.0034, 0.5762], ["O", 0.0601, 0.663, 0.5381], ["Si", 0.6054, 0.8877, 0.9289], ["Si", 0.553, 0.8593, 0.6466], ["O", 0.3728, 0.4893, 0.618], ["Si", 0.82, 0.0271, 0.8532], ["Zr", 0.4169, 0.6178, 0.8688], ["O", 0.2651, 0.9957, 0.6642], ["O", 0.5697, 0.4391, 0.7431], ["Zr", 0.7343, 0.8739, 0.7195], ["O", 0.1403, 0.4108, 0.584], ["O", 0.8178, 0.2116, 0.5591], ["O", 0.5595, 0.0919, 0.5583], ["Zr", 0.1117, 0.3937, 0.5169], ["O", 0.1468, 0.7038, 0.4632], ["O", 0.489, 0.1165, 0.8519], ["O", 0.8201, 0.1783, 0.7502], ["Si", 0.4015, 0.3669, 0.9314], ["Si", 0.2503, 0.0541, 0.6211], ["O", 0.1042, 0.4233, 0.8064], ["Si", 0.2877, 0.1945, 0.503], ["O", 0.9276, 0.354, 0.6112], ["Si", 0.7265, 0.5701, 0.5627], ["Si", 0.1677, 0.6807, 0.9137], ["O", 0.7018, 0.3557, 0.8426], ["O", 0.0805, 0.0024, 0.9147]]}, "definitions": "The barrier for holes is the channel's valence edge less the insulator's, and that for electrons is the insulator's conduction edge less the channel's. By our own rule, the glass's valence edge passes over one filled level for every 20 anions, which in oxides usually puts it 0.2 to 0.7 eV under the highest, and with nitrogen can put it further. Its conduction edge passes over up to as many empty levels that are spread over fewer than ten atoms.", "run_times": ["r²SCAN and HSE06 on the channel's crystal in our DFT code (8 atoms): 46 s on 16 vCPUs (Intel Xeon).", "melt, quench and vibrations of the glass with PET-MAD, 6 runs (114 atoms): 2,374 to 2,482 s each on 4 vCPUs (AMD EPYC).", "r²SCAN relaxation of the glass in our DFT code, 6 runs (114 atoms): 124 to 277 s each on 16 vCPUs (AMD EPYC, Intel Xeon).", "levels of the glass in our DFT code, once with HSE06 and twice with dielectric-dependent PBE0, 6 runs (114 atoms): 188 to 464 s each on 16 vCPUs (AMD EPYC, Intel Xeon).", "melt and quench of the insulator on the channel with PET-MAD, 10 runs (244 atoms): 585 to 1,295 s each on 16 vCPUs (AMD EPYC, Intel Xeon).", "r²SCAN relaxation of the stack in our DFT code, 10 runs (244 atoms): 261 to 763 s each on 16 vCPUs (AMD EPYC, Intel Xeon)."]}